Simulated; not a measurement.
{"formula": "Y2Cu2Ga3", "space_group": "Cmcm", "property": "optical response and colour of a metal", "method": {"name": "r²SCAN", "program": "dft", "known_error": "In our tests on 21 metals, its reflectance near 633 nm missed the measured one by 4 percentage points in the median, but by 19 to 28 in copper, TiN and AuAl₂, and in an earlier test by 38 in VN."}, "notes": ["The spectrum is that of independent particles, without local fields or spin–orbit coupling. The free electrons' damping isn't calculated, but taken as 0.1 eV. The transitions between bands are smeared by 0.1 eV, and their lifetimes, which would smooth peaks and dips, are left out.", "A reflectance is a flat surface's at normal incidence, and the colour is that of its mirror reflection in daylight. They and ε are means over polarisations. The film is free-standing and has that mean ε, and the sunlight is AM1.5G. The sphere is far smaller than the wavelength, and a value for a range is a mean over photon energy.", "r²SCAN puts the filled d bands of Cu too high, so any transitions from them begin too low, in a true metal by some tenths of an eV.", "The lowest plasmon is taken as the first energy at which ε₁ rises through zero with an ε₂ under 2, or under 5 if that zero is sharp. The strongest peak of energy loss can lie far higher. Over 8 eV ε₁ often grazes zero, so the plasmon can be many eV wide, and another zero could have counted. Its energy hasn't been tested against measurement."], "values": {"unscreened_plasma_energy_of_free_electrons_eV": 3.38, "least_unscreened_plasma_energy_over_polarisations_eV": 3.13, "polarisation_of_plasmon_and_onset": "along a", "lowest_plasmon_eV": 14.02, "interband_onset_eV": null, "reflectance_percent": {"450 nm": 46, "550 nm": 47, "633 nm": 48, "650 nm": 49}, "permittivity_at_633_nm": {"ε1": 0.78, "ε2": 15}, "interband_ε2": {"0.5 eV": 68, "0.75 eV": 43, "1 eV": 30, "1.25 eV": 16, "1.5 eV": 16, "2 eV": 15, "3 eV": 10, "5 eV": 9.5}, "colour_CIELAB": {"L*": 75, "a*": -2, "b*": 1, "C*": 2}, "sunlight_absorbed_by_an_opaque_piece_percent": 45, "daylight_through_a_10_nm_film_percent": 29, "width_of_hyperbolic_range_eV": 0.0, "absorption_of_a_small_sphere_in_water_um2_per_um3": {"400 to 700 nm": 18, "700 to 1350 nm": 7.6}, "mean_interband_ε2_from_800_to_2500_nm": 31}, "structure": {"cell": {"a": 4.2, "b": 18.048, "c": 6.865}, "sites": [["Y", "4c", 0, 0.0537, 0.25], ["Y", "4c", 0, 0.8401, 0.25], ["Cu", "8f", 0, 0.3104, 0.5646], ["Ga", "4c", 0, 0.2238, 0.25], ["Ga", "8f", 0, 0.4378, 0.0704]], "relaxed_in": "r²SCAN", "starting_structure": "a calculated one from the Alexandria database"}, "ground_state": {"method": "r²SCAN", "program": "dft", "energy_above_hull_meV_per_atom": 34, "magnetic_order": "none"}, "notes_on_the_results": {"notes": ["The free electrons' plasma energy is 3.38 eV (3.8 along a, 3.2 along b and 3.1 along c). The plasmon is given for light polarised along a, where the crystal conducts best. That polarisation's ε₁ first rises through zero at 2.09 eV, but with an ε₂ of 11 that is too damped to count as a plasmon. The lowest zero that is sharp, or has little loss, is the plasmon at 14.02 eV.", "Up to 8 eV, the mean ε₂ of the transitions between bands has a local peak of 12 at 4.2 eV. For light polarised along a, the ε₂ of the transitions between bands is already over 1 at 0.3 eV, the lowest energy that is looked at, so no onset is given. A clear window, in which it stays under 1 just above the plasmon, is looked for only where the plasmon lies under 5 eV.", "At 633 nm, by axis, ε is −1.8 + 13i along a, 1.4 + 22i along b and 2.7 + 11i along c. Depending on the polarisation, it reflects 49% along a, 54% along b and 41% along c, a contrast of 14 points by the unrounded values.", "The absorption of a small sphere of it in water has no strong, clear peak between 0.5 and 5 eV, but rises to 55 μm² per μm³ by 5 eV. The sphere's plasmon needs ε₁ near −3.5 and a small ε₂.", "From 1.36 eV to 3.24 eV, ε₁ is negative for one polarisation and positive for another, and that is the widest of several such stretches. But to count as hyperbolic it has to be larger in size than ε₂ in both, and no such range is 0.05 eV wide. Within that stretch it comes nearest at 2.48 eV, where ε is 1.2 + 11i along a, −8.7 + 17i along b and 3.7 + 14i along c."]}, "run_times": {"this_property": ["r²SCAN single point with independent-particle optics (14 atoms, 240 k-points, 120-point k-mesh for the optics, 197 bands, k·p interpolation between the k-points): 2.4 min on 4 vCPUs (AMD EPYC)."]}}